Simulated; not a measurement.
{"formula": "Sr2Ni2As2N", "space_group": "C2/m", "property": "Bader charges", "method": {"name": "r²SCAN, with Bader's analysis of the density", "program": "our DFT code", "known_error": "In our tests on over 100 crystals, our DFT code's and VASP's mean charges of an element differed by 0.01 e in the median, and by about 0.3 e at most, in perchlorates, where our DFT code's match a calculation with all the electrons."}, "notes": ["A Bader charge is not an oxidation state: in a salt it's usually smaller, and in an alloy it also counts how the atoms share the space.", "Our own script averages the atoms' charges, and gives any maximum of the density on a bond between two like atoms of a non-metal or metalloid to those atoms.", "Electrons between the atoms, as in an electride, count as an atom's unless the density has a maximum there."], "values": {"mean_charges_e": {"Sr": 1.42, "Ni": 0.19, "As": -0.91, "N": -1.4}, "mean_basin_volumes_Å3": {"Sr": 18.4, "Ni": 13.6, "As": 27.1, "N": 14.0}}, "structure": {"cell": {"a": 11.601, "b": 3.967, "c": 7.049, "beta": 125.47}, "sites": [["Sr", "4i", 0.4474, 0, 0.7059], ["Ni", "4i", 0.1778, 0, 0.0795], ["As", "4i", 0.1906, 0, 0.7541], ["N", "2a", 0, 0, 0]], "relaxed_in": "r²SCAN", "starting_structure": "a calculated one from the Alexandria database"}, "ground_state": {"method": "r²SCAN", "program": "our DFT code", "energy_above_hull_meV_per_atom": 27, "magnetic_order": "none"}, "run_times": {"this_property": ["Our DFT code, r²SCAN single point with Bader charges (7 atoms, 720 k-points): 11 s on 16 vCPUs (AMD EPYC)."]}}